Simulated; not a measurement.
{"formula": "UFeAs2", "space_group": "P4/nmm", "property": "electric field gradients and quadrupole couplings", "method": {"name": "r²SCAN", "program": "dft", "known_error": "In our tests on 74 crystals, none a known magnet or with a U, 83 quadrupole couplings lay typically 10% from the measured ones, but small ones can be far off, and in four salts with nearly degenerate d orbitals Fe's Mössbauer splittings were mostly 1.6 to 3 times too large."}, "notes": ["The gradients are for atoms at rest. Vzz is the tensor's principal value of largest size. A coupling is the size of eQVzz/h, for the isotope's tabulated quadrupole moment Q (Stone, IAEA, INDC(NDS)-0833, 2021). A site's number counts its element's sites in the structure's order.", "Spin–orbit coupling is left out, which can move the gradients at and beside U. In our tests it moved some heavy elements' by next to nothing, and Bi's in Bi₂Se₃ by over half.", "The gradients are those of the magnetic state, whose order, uneven filling of the orbitals or slight distortion can give a site a gradient or an asymmetry that the structure's symmetry forbids. Where it makes a site's atoms differ, the largest is given. An NQR line leaves out the hyperfine field of that order, which would split it.", "The remaining notes are on the crystal's structure and ground state.", "A partly filled 5f shell has several states in r²SCAN, and a calculation can end in one that is up to 0.1 eV per atom above the lowest, with another gap and another ranking of the magnetic orders. In our tests, r²SCAN's volumes for metals with moments on uranium ran from 4% too small to 7% too large.", "DFT can miss strong correlation in the 5f bands of uranium, so the real states at the Fermi level may be quite different.", "In square sheets of Fe in tetrahedra, r²SCAN gives moments that are too large, and often a gap. Real crystals with such sheets are mostly metals, with smaller moments or, as in FeSe and LiFeAs, no magnetic order.", "r²SCAN can give a metal moments that are too large, or that the real one lacks, and can choose the wrong order."], "caution": "Some of these results are doubtful; see the notes after them.", "structure": {"origin_choice": 2, "cell": {"a": 3.966, "c": 9.575}, "sites": [["U", "2c", 0.25, 0.25, 0.2634], ["Fe", "2a", 0.75, 0.25, 0], ["As", "2b", 0.75, 0.25, 0.5], ["As", "2c", 0.25, 0.25, 0.8374]], "relaxed_in": "r²SCAN", "starting_structure": "a calculated one from the Materials Project"}, "values": {"sites": {"U": {"Vzz_1e21_V_per_m2": null}, "Fe": {"Vzz_1e21_V_per_m2": 0.13, "asymmetry": 0.0}, "As1": {"Vzz_1e21_V_per_m2": -24.6, "asymmetry": 0.0, "Vzz_axis": "along c", "isotope": "75As", "quadrupole_coupling_size_MHz": 185, "highest_NQR_line_MHz": 92.6}, "As2": {"Vzz_1e21_V_per_m2": 4.48, "asymmetry": 0.0, "Vzz_axis": "along c", "isotope": "75As", "quadrupole_coupling_size_MHz": 33.7, "highest_NQR_line_MHz": 16.8}}}, "ground_state": {"method": "r²SCAN", "program": "dft", "energy_above_hull_meV_per_atom": 0, "magnetic_order": "antiferromagnetic"}, "notes_on_the_results": {"notes": ["In 10²¹ V/m², Vzz comes out as −10.3 (asymmetry 0.00) at U. That isn't given as a value, since the f shell may be partly filled, and this calculation can't be relied on for which of its orbitals are filled.", "By Löwdin's projections, As1's p orbital along the axis of Vzz holds 1.31 electrons, and the two across it 1.02 each on average; As2's p orbital along the axis of Vzz holds 1.28 electrons, and the two across it 1.28 each on average. These counts move charge from anions to cations, so they compare only between sites with like neighbours, and to about 0.03 electron. In our tests such counts followed large changes of a gradient, but not always those of about 10%.", "At Fe, a coarser mesh of k-points may change the gradient by up to a quarter, or by 0.04 × 10²¹ V/m² where it is small.", "The remaining notes are on the crystal's structure and ground state.", "The ground state's moments on uranium are the spins alone, without the orbital moments that spin–orbit coupling brings. The real moments on uranium, and their order, may be quite different, and in many such metals they vanish."]}, "run_times": {"this_property": ["r²SCAN single point with electric field gradients, 2 runs (16 atoms, spin-polarised): 29 s (324 k-points) and 40 s (676 k-points) on 16 vCPUs (AMD EPYC).", "r²SCAN single point (16 atoms, 324 k-points, spin-polarised): 34 s on 16 vCPUs (AMD EPYC).", "Together these used 27 vCPU-minutes."]}}